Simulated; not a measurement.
{"formula": "V6AlSb", "space_group": "Pm-3", "property": "Bader charges", "method": {"name": "r²SCAN, with Bader's analysis of the density", "program": "our DFT code", "known_error": "In our tests on over 100 crystals, our DFT code's and VASP's mean charges of an element differed by 0.01 e in the median, and by about 0.3 e at most, in perchlorates, where our DFT code's match a calculation with all the electrons."}, "notes": ["A Bader charge is not an oxidation state: in a salt it's usually smaller, and in an alloy it also counts how the atoms share the space.", "Our own script averages the atoms' charges, and gives any maximum of the density on a bond between two like atoms of a non-metal or metalloid to those atoms.", "Electrons between the atoms, as in an electride, count as an atom's unless the density has a maximum there.", "The values leave out spin–orbit coupling."], "caution": "The crystal's structure or ground state is in some doubt; see the notes after the results.", "structure": {"cell": {"a": 4.851}, "sites": [["V", "6f", 0.236, 0, 0.5], ["Al", "1a", 0, 0, 0], ["Sb", "1b", 0.5, 0.5, 0.5]], "relaxed_in": "r²SCAN", "starting_structure": "a calculated one from the Materials Project"}, "values": {"mean_charges_e": {"V": 0.23, "Al": 0.05, "Sb": -1.42}, "mean_basin_volumes_Å3": {"V": 13.1, "Al": 13.0, "Sb": 22.8}}, "ground_state": {"method": "r²SCAN", "program": "our DFT code", "energy_above_hull_meV_per_atom": 62, "magnetic_order": "ferromagnetic"}, "notes_on_the_results": {"notes": ["The remaining notes are on the crystal's structure and ground state.", "DFT often gives a metal weak moments that the real one lacks, so this one's may not be real."]}, "run_times": {"this_property": ["Our DFT code, r²SCAN single point with Bader charges (8 atoms, 864 k-points, spin-polarised): 40 s on 4 vCPUs (AMD EPYC)."]}}